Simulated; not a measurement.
{"formula": "ZnSnSbAs", "space_group": "Cc", "property": "surface energy and band edges", "of": {"face": "(1 1 0)", "terminations": ["half a plane of Sb, with Zn at 0.83 Å beneath it as cut", "half a plane of Sb, with Zn at 0.68 Å beneath it as cut"]}, "method": {"name": "r²SCAN+rVV10 on a slab, with HSE06 for the band edges that are marked so", "program": "dft", "known_error": "In our tests on ten faces, ionisation energies were on average 0.4 eV off in HSE06 and 0.8 in r²SCAN, and up to 1.1 and 1.7 too low (MgO), and seven faces' affinities 0.3 and 0.4 eV off on average, and up to 0.9 and 1.2; the surface energy is untested."}, "notes": ["The cut leaves half of one plane on each side, and a face that ends in a whole plane can have very different values.", "The slab's two sides differ, so its energy and stress are their means, and any pair of numbers is in the order of the terminations.", "The slab is bare and stoichiometric. A learned potential (PET-OMat) chose its cut and starting positions, from which r²SCAN+rVV10 relaxed it, with its middle held. A reconstruction may have been missed.", "The remaining notes are on the crystal's structure and ground state.", "The ground state's two gaps alone don't show whether spin–orbit coupling has inverted the bands.", "With spin–orbit coupling a gap in r²SCAN+rVV10 is usually too narrow, unless the bands are inverted, so it needn't be nearer the real one than the gap without."], "caution": "Some of these results are doubtful; see the notes after them.", "values": {"mean_surface_energy_J_per_m2": 0.73, "ionisation_energy_eV": [4.47, 4.27], "electron_affinity_eV": [4.29, 4.09], "ionisation_energy_hse06_eV": [4.54, 4.36], "electron_affinity_hse06_eV": [4.02, 3.84], "mean_tensile_surface_stress_averaged_over_directions_N_per_m": 1.7, "outer_atoms_move_out_from_slab_middle_A": [{"Sb": -0.11}, {"Sb": 0.01}]}, "structure": {"cell": {"a": 8.575, "b": 8.574, "c": 7.418, "beta": 125.18}, "sites": [["Zn", "4a", 0, 0.1393, 0], ["Sn", "4a", 0.025, 0.3851, 0.5], ["Sb", "4a", 0.1249, 0.1114, 0.7507], ["As", "4a", 0.1498, 0.3632, 0.2494]], "relaxed_in": "r²SCAN+rVV10", "starting_structure": "a calculated one from the Open Quantum Materials Database", "slab": {"atoms": 64, "thickness_A": 21.7, "surface_cell": {"a": 7.42, "b": 11.35, "gamma": 102.6}}}, "ground_state": {"method": "r²SCAN+rVV10", "program": "dft", "energy_above_hull_meV_per_atom": 12, "magnetic_order": "none"}, "notes_on_the_results": {"notes": ["Relaxing moves Zn atoms by up to 1.2 Å, so the values are of a face that has rearranged, and may no longer end as it was cut.", "The cut breaks 4.9 Zn–Sb (2.63 Å), 2.4 Sn–Sb (2.80 to 2.81 Å) and 2.4 Zn–As (2.46 Å) bonds per nm², for the two new faces together.", "The values leave out spin–orbit coupling, which takes the crystal's gap from 0.18 to 0.07 eV, and can move both band edges. If it inverts the bands, the real face may have states that cross the gap.", "Another cut of this face gives 0.73 J/m², as the mean of its two sides.", "The remaining notes are on the crystal's structure and ground state.", "In r²SCAN+rVV10, a gap as narrow as this crystal's is often half the real one, or less."]}, "run_times": {"this_property": ["The learned potential PET-OMat, first guess at the structure, which DFT may not use (8 atoms): 9 s on 4 vCPUs (AMD EPYC).", "The learned potential PET-OMat, screening and relaxations of candidate slabs, 4 runs (at most 128 atoms): from 42 s (1 face) to 2.8 min (14 faces) on 16 vCPUs, summing to 5.4 min.", "r²SCAN+rVV10 single point, 37 runs: from 15 s (16 atoms, 80 k-points) to 6.5 min (64 atoms, 45 k-points, cell with vacuum) on 16 vCPUs, summing to 70 min.", "r²SCAN+rVV10 single point, 3 runs (8 atoms): from 19 s (150 k-points) to 29 s (140 k-points) on 4 vCPUs (AMD EPYC), summing to 73 s.", "r²SCAN+rVV10 relaxation in a fixed cell, 10 runs (cell with vacuum): from 33 s (24 atoms, 12 k-points, 6 steps) to 5.1 min (64 atoms, 18 k-points, 6 steps) on 16 vCPUs (AMD EPYC), summing to 21 min.", "HSE06 single point with band energies, 2 runs (8 atoms, 75 k-points): 39 s (bands at 3 k-points) and 50 s (bands at 5 k-points) on 16 vCPUs (AMD EPYC).", "r²SCAN+rVV10 single point with band energies (8 atoms, 75 k-points, bands at 1 k-point): 12 s on 4 vCPUs (AMD EPYC).", "r²SCAN+rVV10 single point with band energies, 2 runs (64 atoms, bands at 17 k-points, cell with vacuum): 3.6 min (12 k-points) and 4.1 min (15 k-points) on 16 vCPUs (AMD EPYC).", "HSE06 single point (24 atoms, 12 k-points, cell with vacuum): 17 min on 16 vCPUs (AMD EPYC).", "HSE06 single point, 3 runs (48 atoms, cell with vacuum): from 32 min (6 k-points) to 72 min (8 k-points) on 32 vCPUs (AMD EPYC), summing to 2.4 h.", "Together these used 111 vCPU-hours.", "These runs were for 7 cuts of its faces together."]}}